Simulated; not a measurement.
{"series": "MoBr4* → MoBr3* + Br*, on the clean faces of conductors", "what_changes": "the face", "about": "These values are gathered from the members' own records, and the series may have further members that aren't given here. A pair of members is compared in the methods that have both. The methods disagree on it if two put it in opposite orders, each by more than any stated margin, and it's otherwise too close to tell if one is within that margin. Signs are counted likewise. A percentage is null where the mean size is within the margin. Agreement between methods doesn't show that they're right.", "quantities": [{"quantity": "the barrier, as the rise from the reactants to the highest of them, the top and the products, in eV", "methods_and_checks": ["Plane-wave PAW DFT. rev-vdW-DF2 made the structures and vibrations, from starts that learned potentials proposed, and r²SCAN+rVV10, optB88-vdW and RPBE are single points on those structures. optB88-vdW is close kin to rev-vdW-DF2, so their agreement shows little, and RPBE has no dispersion, so it binds large fragments too weakly. A star marks what is adsorbed. Each fragment is alone in its cell on a clean face, where a film that grows is crowded and rough. Energies are electronic, with no zero-point energy unless they say so. Against 15 barriers of small molecules on Ru, Rh, Ir and NiAl, derived from measurements (three are those of functionals that match molecular beams, one of them RPBE), the mean absolute error was 0.41 eV (46% of the mean size) in rev-vdW-DF2, 0.50 (55%) in r²SCAN+rVV10, 0.35 (39%) in optB88-vdW and 0.16 (18%) in RPBE. On average rev-vdW-DF2 put the 7 from the gas 0.56 eV (77%) too low, the 5 splittings on the surface 0.29 eV (31%) too low and the 3 recombinations 0.28 eV (22%) too high. In rev-vdW-DF2, 29 differences between them of over 0.2 eV (0.87 on average) were 58% off, and 86% had the right sign. So rev-vdW-DF2 missed our pass mark (0.2 eV and 25%, with differences under 50% off and 85% right in sign). RPBE met it. Trends between faces are barely tested. No measured case had a halogen, a precursor or a large ligand, or was on Mo or a silicide. In all 26 whole reactions that were checked against tabulated enthalpies (of metal halides, carbonyls and RuO₄), all four methods put the way from the gaseous precursor to the film too far uphill, by a mean 1.6 to 1.9 eV a molecule (47% to 57% of the mean size). Their spread doesn't show this error, and how it's shared among the steps is unknown."], "members": [{"member": "Mo(110)", "note": "On the lowest proposed path DFT couldn't converge this step's saddle, so the barrier is only an estimate, which may be too high or too low. Further bonds part past its top. On PET-MAD the molecule broke as it landed in 110 of 112 tries, so it probably also has a faster way to split than this one.", "rev-vdW-DF2": 0.0, "r²SCAN+rVV10": 0.0, "optB88-vdW": 0.0, "RPBE": 0.0}, {"member": "Mo(321)", "note": "Further bonds part past its top. On PET-MAD the molecule broke as it landed in 93 of 112 tries, so it probably also has a faster way to split than this one.", "rev-vdW-DF2": 0.03, "r²SCAN+rVV10": 0.04, "optB88-vdW": 0.06, "RPBE": 0.07}, {"member": "Mo₃Si(110)", "note": "On PET-MAD the molecule broke as it landed in 58 of 112 tries, so it probably also has a faster way to split than this one.", "rev-vdW-DF2": 0.17, "r²SCAN+rVV10": 0.17, "optB88-vdW": 0.23, "RPBE": 0.31}, {"member": "Mo₅Si₃(110)", "note": "In DFT a rough band between a minimum of the reactants and one of the products showed no saddle above both, so the top is the highest minimum on it. On PET-MAD the molecule broke as it landed in 73 of 112 tries, so it probably also has a faster way to split than this one.", "rev-vdW-DF2": 0.36, "r²SCAN+rVV10": 0.28, "optB88-vdW": 0.41, "RPBE": 0.69}, {"member": "hexagonal MoSi₂(10-11)", "note": "MoBr4* moves an atom of the slab by 1.02 Å, so it doesn't simply lie on the face as that was cut. MoBr3* moves an atom of the slab by 1.16 Å, so it doesn't simply lie on the face as that was cut. Br* moves an atom of the slab by 0.8 Å, so it doesn't simply lie on the face as that was cut. The top moves an atom of the slab by 1.05 Å, so it doesn't simply lie on the face as that was cut. On PET-MAD the molecule broke as it landed in 12 of 112 tries, so it probably also has a faster way to split than this one.", "rev-vdW-DF2": 0.15, "r²SCAN+rVV10": 0.15, "optB88-vdW": 0.12, "RPBE": 0.1}, {"member": "tetragonal MoSi₂(110)", "rev-vdW-DF2": 0.54, "r²SCAN+rVV10": 0.55, "optB88-vdW": 0.49, "RPBE": 0.43}, {"member": "tetragonal MoSi₂(112)", "note": "On PET-MAD the molecule broke as it landed in 24 of 112 tries, so it probably also has a faster way to split than this one.", "rev-vdW-DF2": 0.05, "r²SCAN+rVV10": 0.04, "optB88-vdW": 0.04, "RPBE": 0.0}, {"member": "β-Mo₂N(001)", "note": "MoBr4* has a moment in r²SCAN+rVV10 that differs from rev-vdW-DF2's by over 2 μB, so that energy may include the slab's own magnetism. On PET-MAD the molecule broke as it landed in 89 of 112 tries, so it probably also has a faster way to split than this one.", "rev-vdW-DF2": 0.46, "r²SCAN+rVV10": 0.79, "optB88-vdW": 0.57, "RPBE": 0.72}], "agreement": {"margin": 0.05, "all methods but RPBE": {"on_each_member's_sign": {"agree": 5, "disagree": 0, "too_close_to_tell": 3}, "on_each_pair's_order": {"agree": 23, "disagree": 1, "too_close_to_tell": 4}}, "all methods": {"on_each_member's_sign": {"agree": 5, "disagree": 0, "too_close_to_tell": 3}, "on_each_pair's_order": {"agree": 20, "disagree": 2, "too_close_to_tell": 6}}, "r²SCAN+rVV10 against rev-vdW-DF2": {"on_each_member's_sign": {"agree": 5, "disagree": 0, "too_close_to_tell": 3}, "on_each_pair's_order": {"agree": 23, "disagree": 1, "too_close_to_tell": 4}, "mean_difference": 0.0325, "mean_absolute_difference_as_percent_of_the_mean_size": 25.0, "mean_absolute_difference_in_changes_between_members_as_percent_of_their_mean_size": 43.6}, "optB88-vdW against rev-vdW-DF2": {"on_each_member's_sign": {"agree": 5, "disagree": 0, "too_close_to_tell": 3}, "on_each_pair's_order": {"agree": 23, "disagree": 1, "too_close_to_tell": 4}, "mean_difference": 0.02, "mean_absolute_difference_as_percent_of_the_mean_size": 19.3, "mean_absolute_difference_in_changes_between_members_as_percent_of_their_mean_size": 25.9}, "RPBE against rev-vdW-DF2": {"on_each_member's_sign": {"agree": 5, "disagree": 0, "too_close_to_tell": 3}, "on_each_pair's_order": {"agree": 20, "disagree": 2, "too_close_to_tell": 6}, "mean_difference": 0.07, "mean_absolute_difference_as_percent_of_the_mean_size": 55.7, "mean_absolute_difference_in_changes_between_members_as_percent_of_their_mean_size": 76.2}}}, {"quantity": "the reaction's energy, in eV", "methods_and_checks": ["Plane-wave PAW DFT. rev-vdW-DF2 made the structures and vibrations, from starts that learned potentials proposed, and r²SCAN+rVV10, optB88-vdW and RPBE are single points on those structures. optB88-vdW is close kin to rev-vdW-DF2, so their agreement shows little, and RPBE has no dispersion, so it binds large fragments too weakly. A star marks what is adsorbed. Each fragment is alone in its cell on a clean face, where a film that grows is crowded and rough. Energies are electronic, with no zero-point energy unless they say so. Against 9 binding energies of H, O and small molecules on Ru, Rh and Ir, derived from measurements, the mean absolute error was 0.33 eV (29% of the mean size) in rev-vdW-DF2, 0.49 (43%) in r²SCAN+rVV10, 0.33 (29%) in optB88-vdW and 0.29 (25%) in RPBE. In rev-vdW-DF2, all of them were too strong. RPBE's error is mostly that of NH₃ and two alkanes, which it binds too weakly or not at all. In rev-vdW-DF2, 7 differences between them of over 0.2 eV (0.61 on average) were 25% off, and 100% had the right sign. So rev-vdW-DF2 missed our pass mark (0.2 eV and 25%, with differences under 50% off and 85% right in sign). Trends between faces are barely tested. No measured case had a halogen, a precursor or a large ligand, or was on Mo or a compound. In all 26 whole reactions that were checked against tabulated enthalpies (of metal halides, carbonyls and RuO₄), all four methods put the way from the gaseous precursor to the film too far uphill, by a mean 1.6 to 1.9 eV a molecule (47% to 57% of the mean size). Their spread doesn't show this error, and how it's shared among the steps is unknown."], "members": [{"member": "Mo(321)", "rev-vdW-DF2": -0.3, "r²SCAN+rVV10": -0.28, "optB88-vdW": -0.33, "RPBE": -0.54}, {"member": "Mo₃Si(110)", "rev-vdW-DF2": -0.58, "r²SCAN+rVV10": -0.58, "optB88-vdW": -0.52, "RPBE": -0.5}, {"member": "Mo₅Si₃(110)", "rev-vdW-DF2": -2.21, "r²SCAN+rVV10": -2.31, "optB88-vdW": -2.1, "RPBE": -1.96}, {"member": "hexagonal MoSi₂(10-11)", "note": "MoBr4* moves an atom of the slab by 1.02 Å, so it doesn't simply lie on the face as that was cut. MoBr3* moves an atom of the slab by 1.16 Å, so it doesn't simply lie on the face as that was cut. Br* moves an atom of the slab by 0.8 Å, so it doesn't simply lie on the face as that was cut.", "rev-vdW-DF2": -0.54, "r²SCAN+rVV10": -0.59, "optB88-vdW": -0.63, "RPBE": -0.56}, {"member": "tetragonal MoSi₂(110)", "rev-vdW-DF2": 0.37, "r²SCAN+rVV10": 0.55, "optB88-vdW": 0.32, "RPBE": 0.2}, {"member": "tetragonal MoSi₂(112)", "rev-vdW-DF2": -2.04, "r²SCAN+rVV10": -2.07, "optB88-vdW": -1.9, "RPBE": -2.21}], "agreement": {"margin": 0.05, "all methods but RPBE": {"on_each_member's_sign": {"agree": 6, "disagree": 0}, "on_each_pair's_order": {"agree": 14, "disagree": 0, "too_close_to_tell": 1}}, "all methods": {"on_each_member's_sign": {"agree": 6, "disagree": 0}, "on_each_pair's_order": {"agree": 11, "disagree": 1, "too_close_to_tell": 3}}, "r²SCAN+rVV10 against rev-vdW-DF2": {"on_each_member's_sign": {"agree": 6, "disagree": 0}, "on_each_pair's_order": {"agree": 14, "disagree": 0, "too_close_to_tell": 1}, "mean_difference": 0.00333, "mean_absolute_difference_as_percent_of_the_mean_size": 6.3, "mean_absolute_difference_in_changes_between_members_as_percent_of_their_mean_size": 9.0}, "optB88-vdW against rev-vdW-DF2": {"on_each_member's_sign": {"agree": 6, "disagree": 0}, "on_each_pair's_order": {"agree": 14, "disagree": 0, "too_close_to_tell": 1}, "mean_difference": 0.0233, "mean_absolute_difference_as_percent_of_the_mean_size": 7.9, "mean_absolute_difference_in_changes_between_members_as_percent_of_their_mean_size": 9.5}, "RPBE against rev-vdW-DF2": {"on_each_member's_sign": {"agree": 6, "disagree": 0}, "on_each_pair's_order": {"agree": 11, "disagree": 1, "too_close_to_tell": 3}, "mean_difference": -0.045, "mean_absolute_difference_as_percent_of_the_mean_size": 15.4, "mean_absolute_difference_in_changes_between_members_as_percent_of_their_mean_size": 18.4}}}]}